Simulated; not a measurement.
{"molecule": "ClCN", "what": "The cross section and rate for the ionisation of cyanogen chloride by electrons, with its polarisability, in the gas", "formula": "CClN", "smiles": "ClC#N", "about": "Each species is calculated as one molecule in vacuum, in its lowest form found. Molecules are chosen to fill series, and some have never been made.", "series": ["The ions of the nitriles XCN, in the gas"], "method": {"structure": "The lowest form found of the neutral, a singlet, from starts that the learned potential OrbMol-v2 proposed. It was relaxed in ωB97X-D3(BJ), in PySCF.", "cross_section": "The binary-encounter-Bethe (BEB) model of Kim and Rudd (Phys. Rev. A 50, 3954), a formula with no fitted constant, on the binding and kinetic energies of Hartree–Fock orbitals from PySCF 2.15.1. Those are in def2-TZVP. The level with the largest share (98%) of the orbital that ωB97X-D3(BJ)'s ion lacks is moved to ωB97M-V's vertical ionisation energy, as is any that lies above that, and the others keep Hartree–Fock's energies, which are often too deep. The rates depend strongly on those levels, so they're rougher than the peak. It's the total over all the ions that a collision gives, but leaves out excitation followed by autoionisation. Orbitals of like energies are listed together. Atoms beyond Ne have that basis uncontracted, and SBKJC core potentials, after Huo and Kim (Chem. Phys. Lett. 319, 576). Ionisation from those cores is left out.", "on_G₀W₀'s_levels": "The same sum, on ωB97X-D3(BJ)'s orbitals in that basis, with their binding energies from PySCF's G₀W₀ (density-fitted, by analytic continuation), and with no level moved. Each estimates a band of the photoelectron spectrum, without spin–orbit coupling, though beyond about 20 eV a real band often breaks up into satellites. Levels that DFT puts deeper than 40 eV only keep DFT's energies, and are marked so. A level's make-up is Löwdin's, in the free atoms' orbitals.", "dipole_and_polarisability": "ωB97M-V without its VV10 term, in PySCF, with all electrons in x2c-TZVPPall and diffuse functions. The polarisability is the electronic part alone, from the dipole in small static fields."}, "checks_against_measurements": ["On 13 measured peak cross sections of main-group molecules (etchants, CO2 and halides of Si, Ga, Ge and Sn), BEB on Hartree–Fock's levels is off by a mean of 1.54 Å² (20.6%), and it misses the limits that were set beforehand (20% in values, 50% in their differences, and 85% of those with the right sign). Its mean signed error is -9.8%, and its largest is 3.71 Å². Its differences between related molecules are 38% off, and 10 of the 11 that are clearly not zero have the right sign. On those 13, BEB on G₀W₀'s levels is off by 22.7%, and misses the limits too. On 7 more (alcohols, oxides of nitrogen and C2H2), which are too few to judge, the two are off by 12.5% and 20.6%, or 16.1% and 19.5% with a rough value for SiMe4.", "The rates, and the cross sections away from the peak, aren't checked.", "On 240 measured photoelectron bands up to 20 eV, of 50 small closed-shell molecules with no metal (matched in order), G₀W₀ is off by a mean of 0.24 eV (1.6%) and at most 1.0 eV, which passes the limit of 3% that was set beforehand. On 58 measured first bands of closed shells, many with heavy atoms, G₀W₀ is off by a mean of 0.15 eV (1.3%) and at most 0.5 eV, which passes the limit of 3% that was set beforehand. Radicals' aren't checked.", "On 16 measured polarisabilities (of hydrides, halides, three metallocenes and OsO4), ωB97M-V is off by a mean of 0.31 Å³ (3.6%), which passes the limit of 6% that was set beforehand, as do its trends. Its mean signed error is -2.2%, and its largest is 0.93 Å³. Its differences between related molecules are 11% off, and 23 of the 23 that are clearly not zero have the right sign."], "vertical_ionisation_energy_eV": {"ωB97M-V": 12.32, "PBE0-D3(BJ)": 12.27, "r²SCAN-D4": 12.18, "B2GP-PLYP-D3(BJ)": 12.5, "CCSD(T)": 12.54}, "Hartree–Fock_orbitals_[binding_eV,kinetic_eV,electrons]": [[12.7, 35.4, 4, "moved to the ionisation energy"], [16.0, 53.9, 2], [16.3, 26.6, 4], [20.6, 33.8, 2], [32.6, 33.9, 2], [34.7, 46.3, 2], [308.6, 435.8, 2], [424.6, 602.1, 2]], "BEB_cross_section_Å²": {"15 eV": 0.412, "20 eV": 1.54, "30 eV": 3.49, "50 eV": 5.23, "70 eV": 5.71, "100 eV": 5.67, "200 eV": 4.61, "500 eV": 2.75, "1000 eV": 1.67}, "its_peak": {"eV": 81, "Å²": 5.75}, "BEB_rate_coefficient_for_Maxwellian_electrons_m³_per_s": {"kT = 2 eV": {"value": 5.5e-17, "with_the_methods'_highest_and_lowest_ionisation_energies": [4.9e-17, 6e-17]}, "kT = 3 eV": {"value": 6.3e-16, "with_the_methods'_highest_and_lowest_ionisation_energies": [5.8e-16, 6.7e-16]}, "kT = 5 eV": {"value": 5.4e-15, "with_the_methods'_highest_and_lowest_ionisation_energies": [5.1e-15, 5.5e-15]}, "kT = 10 eV": {"value": 3.4e-14, "with_the_methods'_highest_and_lowest_ionisation_energies": [3.3e-14, 3.4e-14]}}, "on_G₀W₀'s_levels": {"G₀W₀_levels_[binding_eV,kinetic_eV,electrons,make-up]": [[12.5, 36.5, 4, "43% Cl 3p, 40% N 2p"], [14.1, 55.1, 2, "64% N 2p, 28% N 2s"], [15.5, 27.6, 4, "52% Cl 3p, 32% C 2p"], [19.3, 33.6, 2, "53% Cl 3p, 20% Cl 3s"], [28.1, 46.1, 2, "35% C 2p, 27% Cl 3s"], [29.8, 35.9, 2, "42% Cl 3s, 30% C 2s"], [282.3, 435.2, 2, "99% C 1s", "DFT's"], [392.9, 601.4, 2, "99% N 1s", "DFT's"]], "BEB_cross_section_Å²": {"15 eV": 0.393, "20 eV": 1.7, "30 eV": 3.76, "50 eV": 5.63, "70 eV": 6.12, "100 eV": 6.06, "200 eV": 4.91, "500 eV": 2.92, "1000 eV": 1.78}, "its_peak": {"eV": 80, "Å²": 6.16}, "BEB_rate_coefficient_for_Maxwellian_electrons_m³_per_s": {"kT = 2 eV": 5.5e-17, "kT = 3 eV": 6.7e-16, "kT = 5 eV": 5.8e-15, "kT = 10 eV": 3.6e-14}, "agreement": "Its first level, at 12.54 eV, is 2% above ωB97M-V's vertical ionisation energy without its spin–orbit shift. Its peak is 7% above that on Hartree–Fock's levels, and its rate at kT = 3 eV is 5% above theirs."}, "in_ωB97M-V": {"dipole_moment_D": 3.0, "mean_polarisability_Å³": 4.57}, "atoms_in_ωB97X-D3(BJ)_Å": "Cl 0.000 0.000 0.000; C -1.627 -0.110 0.001; N -2.775 -0.188 0.001", "run_times": ["ωB97X-D3(BJ) relaxations of a neutral species, with its vibrations, and its single points in four functionals and with spin–orbit coupling, and its ions at that structure, its Hartree–Fock orbitals and its dipole in small fields, in PySCF (3 atoms): 61 s on 4 vCPUs (AMD EPYC).", "ωB97X-D3(BJ) single points of a neutral and its cation, with the neutral's Hartree–Fock orbitals and G0W0 levels, in PySCF (3 atoms): 13 s on 4 vCPUs (AMD EPYC)."]}